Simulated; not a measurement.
{"formula": "Na2LaPuO6", "space_group": "P2_1/c", "property": "magnetic ground state among collinear orders", "method": {"name": "r²SCAN", "program": "dft", "known_error": "On compounds of Ce, Yb and the actinides in our tests, it told rightly whether a magnet has a net moment or is an antiferromagnet in 29 of 41, and gave moments to 30 of 43 that have no magnetic order."}, "notes": ["The moments are spins alone, and a site's is that within a sphere whose radius is about 0.4 of its atom's shortest bond.", "A label such as O1 counts that element's sites, in the structure's order.", "The values with spin–orbit coupling rest on a further run, with no atom moved and the spins started along c. All the others leave it out. A small change in an actinide's spin doesn't show that the coupling matters little.", "A partly filled 5f shell has several states in r²SCAN, and a calculation can end in one that is up to 0.1 eV per atom above the lowest, with another gap and another ranking of the magnetic orders.", "The moments on plutonium are the spins alone, without the orbital moment, which opposes the spin and is usually as large or larger. The real moments on plutonium, and their order, may be quite different, or they may vanish.", "r²SCAN puts the filled 5f levels of plutonium too high and the empty ones too low, so the real gap may be much wider than r²SCAN's, as it was by 1.5 to 2 eV in our tests of three dioxides.", "With spin–orbit coupling a gap in r²SCAN is usually too narrow, so it needn't be nearer the real one than the gap without."], "caution": "Some of these results are doubtful; see the notes after them.", "structure": {"cell": {"a": 5.765, "b": 6, "c": 10.139, "beta": 124.68}, "sites": [["Na", "4e", 0.2467, 0.0428, 0.7405], ["La", "2a", 0, 0, 0], ["Pu", "2d", 0.5, 0, 0.5], ["O", "4e", 0.1646, 0.0614, 0.2752], ["O", "4e", 0.2582, 0.6688, 0.0473], ["O", "4e", 0.4103, 0.221, 0.0717]], "relaxed_in": "r²SCAN", "starting_structure": "a calculated one from the Alexandria database"}, "values": {"magnetic_order": "antiferromagnetic", "kind_of_order_is_decided_in_this_method": true, "net_moment_μB_per_formula_unit": 0.0, "site_moments_μB": {"Pu": [1.17, -1.17], "O1": [0.06, -0.06], "O2": [0.06, -0.06], "O3": [0.06, -0.06]}, "with_spin_orbit": {"sizes_of_spin_moments_μB": {"Pu": 1.08}}, "without_it_on_the_same_k_points": {"sizes_of_spin_moments_μB": {"Pu": 1.17}}, "list_of_orders": [{"order": "the ground state's order (spins opposed in all of the Pu–Pu pairs at 5.76 Å, half at 5.89 Å and none at 6.00 Å)", "energy_meV_per_magnetic_atom": -1.1}, {"order": "spins opposed in none of the Pu–Pu pairs at 5.76 Å, half at 5.89 Å and all at 6.00 Å", "energy_meV_per_magnetic_atom": -0.7}, {"order": "spins opposed in none of the Pu–Pu pairs at 5.76 Å, half at 5.89 Å and none at 6.00 Å", "energy_meV_per_magnetic_atom": -0.3}, {"order": "parallel spins", "energy_meV_per_magnetic_atom": 0}]}, "ground_state": {"method": "r²SCAN", "program": "dft", "energy_above_hull_meV_per_atom": 33}, "notes_on_the_results": {"notes": ["By their coarse meshes of k-points, the list's energies can be several meV off.", "Spins are opposed in all of the Pu–Pu pairs at 5.76 Å and in half at 5.89 Å. The spins form alternating (1 0 −2) layers, 4.7 Å apart.", "This is the lowest state found from nine collinear starts. The list's distances and energies, per Pu, are from rougher runs with fewer k-points, on the structure relaxed from parallel spins. With the full k-points, and relaxed only where that promised a gain, this state lies 1.1 meV per Pu below parallel spins. Relaxing this order promised next to no gain, so its structure is the one to which the parallel start relaxed. The list leaves out further states, from +0.2 up.", "The ground state's band edges weren't searched for again with spin–orbit coupling, so its gap with that may be too wide."]}}